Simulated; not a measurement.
{"formula": "Ta4Mn3Fe", "space_group": "Pmmm", "property": "Bader charges", "method": {"name": "r²SCAN, with Bader's analysis of the density", "program": "our DFT code", "known_error": "In our tests on over 100 crystals, our DFT code's and VASP's mean charges of an element differed by 0.01 e in the median, and by about 0.3 e at most, in perchlorates, where our DFT code's match a calculation with all the electrons."}, "notes": ["Sites are numbered by element in the order of the structure's list, and are given only where an element's atoms differ by 0.05 e or more.", "A Bader charge is not an oxidation state: in a salt it's usually smaller, and in an alloy it also counts how the atoms share the space.", "Our own script averages the atoms' charges, and gives any maximum of the density on a bond between two like atoms of a non-metal or metalloid to those atoms.", "Electrons between the atoms, as in an electride, count as an atom's unless the density has a maximum there.", "The values leave out spin–orbit coupling.", "The remaining notes are on the crystal's structure and ground state.", "r²SCAN puts the magnetic metals Cr, Fe and Co too low in energy beside many of their compounds, so one that has been made can seem unstable, most of all where that element is among its competing phases.", "r²SCAN can give a metal moments that are too large, or that the real one lacks, and can choose the wrong order."], "caution": "The crystal's structure or ground state is in some doubt; see the notes after the results.", "structure": {"cell": {"a": 3.052, "b": 4.309, "c": 8.606}, "sites": [["Ta", "1a", 0, 0, 0], ["Ta", "1c", 0, 0, 0.5], ["Ta", "2r", 0, 0.5, 0.2488], ["Mn", "1f", 0.5, 0.5, 0], ["Mn", "2s", 0.5, 0, 0.2506], ["Fe", "1h", 0.5, 0.5, 0.5]], "relaxed_in": "r²SCAN", "starting_structure": "a calculated one from the Alexandria database"}, "values": {"mean_charges_e": {"Ta": 0.76, "Mn": -0.74, "Fe": -0.85}, "charges_of_unlike_sites_e": {"Ta1": 0.74, "Ta2": 0.79, "Ta3": 0.76}, "mean_basin_volumes_Å3": {"Ta": 14.5, "Mn": 13.8, "Fe": 13.9}}, "ground_state": {"method": "r²SCAN", "program": "our DFT code", "energy_above_hull_meV_per_atom": 27, "magnetic_order": "ferromagnetic", "kind_of_order_is_decided_in_this_method": false}, "notes_on_the_results": {"notes": ["The remaining notes are on the crystal's structure and ground state.", "The magnetic order is undecided, since the lowest states are too close to rank with confidence."]}, "run_times": {"this_property": ["Our DFT code, r²SCAN single point with Bader charges (8 atoms, 704 k-points, spin-polarised): 40 s on 16 vCPUs (AMD EPYC)."]}}